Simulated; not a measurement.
{"title": "Diffusion of Cd through hexagonal VN, by N vacancies", "series": ["Cd in conducting nitrides, on a non-metal's site", "Guests in hexagonal VN, on the N site"], "method": "Plane-wave PAW DFT in our DFT code, in a neutral periodic cell of the ideal crystal, of fixed size, at 0 K, with no zero-point energy or spin–orbit coupling. The learned potential PET-OMat-S 1.0 proposed starting structures, and gives none of the values. r²SCAN relaxed them with quicker settings: a 2×2×2 k-mesh, a smearing of 0.2 eV, coarser grids, larger cores for a host's late metals, and plane waves that fade out around 390 eV. r²SCAN's energies are single points at those structures, on a 6×6×6 mesh (interpolated from a coarser one) with that cutoff at 510 eV and a search for lower electronic and magnetic states, and are extrapolated from a smearing of 0.1 eV to none. PBEsol, RPBE and optB86b-vdW gave single points on the coarse mesh, with spin only where r²SCAN has moments and with those structures stretched to each one's own lattice, and take r²SCAN's correction for the mesh.", "search": "The potential found 9 forms and tried 55 paths between them. r²SCAN then made 17 relaxations, screened the saddles that could matter by single points, and made 18 climbing-image elastic bands, from bent starts. No saddle's vibrations were calculated. The search allows one vacancy, within 4.8 Å of the guest, and at most one host atom on a wrong site, so it leaves out clusters of vacancies. This is diffusion through the perfect lattice, while in a real film grain boundaries are often much faster.", "definitions": "The migration barrier is the highest saddle of the lowest path found on which the guest can travel without end, over the defect's lowest form. The pair has to travel as a whole, so the vacancy must also get round the guest, or leave it and come back. A binding energy is positive where the two attract. The activation energies are the highest saddle over the lone guest on its site, with and without the cost of making the vacancy, and hold at low temperature while few guests are paired. But where a vacancy costs less than the binding energy, most guests on these sites are paired in equilibrium, so the one with equilibrium vacancies counts from the pair, and equals the migration barrier. Clusters aren't allowed for. A guest that prefers another sort of site has to pay that difference too. A removed host atom goes to a reservoir at either of two limits. Each is where the host meets that pure element (body-centred cubic V; N₂ gas) or, if that comes first, where the other element's vacancies cost nothing. Each method has its own limits, which are named as in r²SCAN. These are outer bounds, which ignore antisites, the host's other compounds and any that the guest would form. A relaxation volume is by how much the defect would swell the crystal at a fixed shape (which the bulk modulus also assumes), and directions are on the conventional cell's three axes.", "known_errors": "Against measurements, the main method's activation energies with equilibrium vacancies, taken at a pure element's chemical potential or midway between the two and not at these records' narrower limits, were 51% off on average (2.25 eV, and at worst 101% too high, for Mo in MoSi₂) for 10 cases in TiC, ZrC, NbC, NiAl, MoSi₂, TiSi₂, CoSi₂ and TiN, and 9 were too high. That misses our mark for the values. The other functionals erred alike. The cell's size and the search's limits explain a part. The rest, which wasn't tested, is probably that real samples are off stoichiometry, and diffuse by clusters of defects or along boundaries. So diffusion in a real film may be many decades faster. The barrier wasn't checked apart from the other terms. In tests, a final mesh 1.6 times as dense moved 9 barriers by 0.01 eV on average (0.4% of their size, and 0.03 eV at most), and 21 vacancies' formation energies by 0.03 eV on average (1.4% of their size, and 0.13 eV at most). Cells of twice the size moved 14 barriers by 0.09 eV on average (3.0% of their size, and 0.39 eV at most), and 12 vacancies' formation energies by 0.07 eV on average (2.3% of their size, and 0.29 eV at most). VASP in our DFT code's place moved 7 barriers by 0.01 eV on average (0.3% of their size, and 0.02 eV at most), and 4 vacancies' formation energies by 0.01 eV on average (0.3% of their size, and 0.02 eV at most). The search can miss a lower path or form. Of 53 routes that a test searched again, twice as hard and with other potentials, 4 ended with a saddle or a resting form over 0.1 eV lower, and 2 with one that much higher, by up to 23% of the barrier. Binding energies are less sure in proportion. The denser mesh moved 7 of them by 0.03 eV on average (9% of their size, and 0.06 eV at most), and the larger cells moved 10 by 0.04 eV (10%, and 0.14 eV at most).", "doubts": ["Some of these results are doubtful; see the notes after them."], "host": {"name": "hexagonal VN", "structure": "WC type", "space_group": "P-6m2 (187)", "r²SCAN lattice constants, Å": [2.728, 2.728, 2.633], "r²SCAN bulk modulus, GPa": 359, "supercell": "128 sites, at least 10.53 Å from their images", "formation energy, eV per atom": {"r²SCAN": -1.35, "PBEsol": -1.38, "RPBE": -0.97, "optB86b-vdW": -1.37}, "r²SCAN mean Bader charges, e": {"V": 1.49, "N": -1.49}, "r²SCAN chemical potentials, in eV from the pure elements'": {"V-rich": {"V": 0.0, "N": -2.71}, "N-rich": {"V": -2.71, "N": 0.0}}}, "values": {"migration barrier, eV": {"r²SCAN": 3.69, "PBEsol": 3.49, "RPBE": 3.14, "optB86b-vdW": 3.4}, "vacancy's formation energy, eV": {"against pure N": {"r²SCAN": 3.87, "PBEsol": 3.91, "RPBE": 2.97, "optB86b-vdW": 3.9}, "V-rich": {"r²SCAN": 1.16, "PBEsol": 1.15, "RPBE": 1.02, "optB86b-vdW": 1.16}, "N-rich": {"r²SCAN": 3.87, "PBEsol": 3.91, "RPBE": 2.97, "optB86b-vdW": 3.9}}, "activation energy with equilibrium vacancies, eV": {"V-rich": {"r²SCAN": 3.76, "PBEsol": 3.49, "RPBE": 3.14, "optB86b-vdW": 3.4}, "N-rich": {"r²SCAN": 6.47, "PBEsol": 6.2, "RPBE": 5.07, "optB86b-vdW": 6.09}}, "binding energy of the lowest pair, eV": {"r²SCAN": 1.08, "PBEsol": 1.2, "RPBE": 1.04, "optB86b-vdW": 1.2}, "activation energy at a fixed concentration of vacancies, eV": {"r²SCAN": 2.61, "PBEsol": 2.29, "RPBE": 2.1, "optB86b-vdW": 2.2}, "r²SCAN binding energy of a pair 4.72 Å apart, partly with the quicker settings, eV": -0.13, "the path's highest hop that moves the guest": {"in which": "the guest moves 2.16 Å", "its top over the lowest pair, eV": {"r²SCAN": 1.64, "PBEsol": 1.68, "RPBE": 1.51, "optB86b-vdW": 1.68}}, "directions": "That barrier is for travel within the (0 0 1) plane or any equivalent. A vacancy that goes further than 4.8 Å from the guest wasn't tried, and might open more directions at that barrier.", "migration barrier in all three dimensions (an upper bound), eV": {"r²SCAN": 4.0, "PBEsol": 4.03, "RPBE": 3.53, "optB86b-vdW": 3.93}, "agreement": "r²SCAN, PBEsol, RPBE and optB86b-vdW put the migration barrier from 3.14 to 3.69 eV, a spread of 15% of r²SCAN's value."}, "rates": {"about": "Each is log₁₀ of a rate in s⁻¹, as ν exp(−E/kT) with that functional's energy. ν is 12 THz, the frequency in a sine-shaped well of the limiting hop's r²SCAN height, length and mass. That leaves out the entropy and the number of equivalent hops, which can add two or more decades, and an error of 0.1 eV is 0.75 decades at 400 °C.", "one pair's passages over the highest saddle": {"100 °C": {"r²SCAN": -36.8, "PBEsol": -34.1, "RPBE": -29.4, "optB86b-vdW": -32.9}, "400 °C": {"r²SCAN": -14.6, "PBEsol": -13.1, "RPBE": -10.4, "optB86b-vdW": -12.4}, "800 °C": {"r²SCAN": -4.3, "PBEsol": -3.3, "RPBE": -1.7, "optB86b-vdW": -2.9}}}, "the lowest form, in r²SCAN": {"form": "The guest lies off the sites, 0.91 Å from the nearest. Empty or shared sites: V (0.9 Å from the guest), N (1.1 Å from the guest), N (2.8 Å from the guest). An atom of V (2.5 Å from the guest) lies off the sites, 2.04 Å from an atom of N.", "guest's nearest atoms' distances, Å": {"N": [2.25, 2.25, 2.29, 2.78, 2.91], "V": [2.36, 2.41, 2.44, 2.46, 2.84]}, "guest's Bader charge, e": 0.11, "guest's Bader volume, Å³": 14.4, "guest's moment, μB": 0.03, "relaxation volume, Å³": 15.2, "atoms around the guest (x y z from it, Å)": "N -0.85 -0.53 2.01; N 0.65 1.97 -0.87; N 2.09 -0.48 -0.79; V 0.75 0.39 -2.20; V -2.30 0.35 0.66; V -0.79 -2.21 0.66; V 1.80 0.28 1.65; N 0.62 1.92 1.91; V -0.75 2.68 0.57; N -2.10 1.88 -0.73; V 2.01 -2.09 0.56; V -2.10 0.32 -2.06; N 0.61 -2.83 -0.74; V -0.73 -2.06 -2.06; V 0.46 0.33 3.31; V 1.98 2.69 0.55; N -2.13 1.90 1.91; N -0.72 -0.47 -3.34; V -0.73 2.69 -2.07; N 0.64 -2.85 1.91"}, "the highest saddle, in r²SCAN": {"on a hop in which": "an atom of N moves 2.69 Å", "that atom's nearest atoms' distances, Å": {"V": [1.84, 1.84, 2.2, 2.2, 2.21, 2.21], "N": [2.1]}, "guest's nearest atoms' distances, Å": {"V": [2.27, 2.27, 2.34, 2.34, 2.34, 2.35], "N": [2.62, 2.66, 2.67, 2.77, 2.77]}, "guest's Bader charge, e": -0.4, "guest's Bader volume, Å³": 14.9, "guest's moment, μB": 0.0, "relaxation volume, Å³": 20.3, "atoms around the guest (x y z from it, Å)": "V 1.43 0.83 -1.56; V 1.42 0.83 1.56; V -0.20 -1.86 -1.42; V -0.20 -1.85 1.42; V -1.71 0.75 -1.42; V -1.71 0.75 1.42; N 2.27 1.32 0.00; N -0.20 -0.11 -2.65; N -0.20 -0.11 2.66; N 1.17 -2.51 0.00; N -1.59 2.27 0.00; N -1.56 -2.50 0.00; N -2.95 -0.09 0.00; V 2.52 -1.74 -1.33; V 2.52 -1.74 1.33; V -0.25 3.05 -1.33; V -0.25 3.05 1.33"}, "path": {"about": "Energies here are r²SCAN's with the quicker settings, over form A, which is the lowest with the final ones. These hops can be repeated without end, and each round advances the guest by 2.36 Å along [1 2 0] on average.", "forms": {"A": {"energy, eV": 0.0, "form": "The guest lies off the sites, 0.91 Å from the nearest. Empty or shared sites: V (0.9 Å from the guest), N (1.1 Å from the guest), N (2.8 Å from the guest). An atom of V (2.5 Å from the guest) lies off the sites, 2.04 Å from an atom of N."}, "B": {"energy, eV": 0.75, "form": "The guest is on a site of V, 0.22 Å from its centre. Empty or shared sites: N (1.9 Å from the guest), N (1.9 Å from the guest). An atom of V (2.6 Å from the guest) lies off the sites, 2.07 Å from an atom of N."}, "C": {"energy, eV": 1.29, "form": "The guest is on a site of V, 0.54 Å from its centre. Empty or shared sites: N (1.6 Å from the guest), N (2.3 Å from the guest). An atom of V (2.2 Å from the guest) lies off the sites, 2.05 Å from an atom of V."}, "D": {"energy, eV": 0.83, "form": "The guest is on a site of N, 0.29 Å from its centre. Empty site: N (2.4 Å from the guest)."}}, "hops": [{"from": "B", "to": "C", "in which": "an atom of V moves 1.39 Å", "top, eV": 2.11}, {"from": "C", "to": "D", "in which": "an atom of V moves 1.89 Å and the guest moves 1.49 Å", "top, eV": 1.46}, {"from": "D", "to": "D", "in which": "an atom of N moves 2.88 Å", "top, eV": 3.51}, {"from": "D", "to": "D", "in which": "the guest moves 2.16 Å", "top, eV": 1.7}, {"from": "D", "to": "D", "in which": "an atom of N moves 2.69 Å", "top, eV": 3.72}, {"from": "D", "to": "C", "in which": "an atom of V moves 1.89 Å and the guest moves 1.49 Å", "top, eV": 1.46}, {"from": "C", "to": "B", "in which": "an atom of V moves 1.39 Å", "top, eV": 2.11}]}, "notes_on_the_results": {"doubts": ["The final run for another saddle fell 0.07 eV into another electronic or magnetic state, and the atoms weren't relaxed again.", "A host atom's hop limits the path, and atoms can take wrong sites well under its top. Cycles with two host atoms on wrong sites weren't tried, so the barrier is an upper bound.", "The final run for the lone guest fell 0.29 eV into another electronic or magnetic state, and the atoms weren't relaxed again.", "The host's atoms are arranged otherwise in the lowest pair than round the lone vacancy. The other methods take r²SCAN's choice for each, which may itself make their binding energies differ."]}, "run_times": ["r²SCAN relaxation of the perfect supercell, in our DFT code (128 atoms): 50 s on 16 vCPUs (AMD EPYC).", "r²SCAN single points at the full cutoff, on the fine mesh with a search for lower electronic states, and on the coarse mesh, in our DFT code, 2 runs (127 to 128 atoms): 336 to 379 s each on 32 vCPUs (AMD EPYC).", "single points in PBEsol, RPBE, optB86b-vdW, in our DFT code, 2 runs (127 to 128 atoms): 97 to 106 s each on 8 vCPUs (AMD EPYC).", "relaxations of a reference crystal or molecule in each functional, in our DFT code, 8 runs (1 to 2 atoms): 8 to 26 s each on 8 vCPUs (AMD EPYC).", "a search for forms and paths with the learned potential PET-OMat-S 1.0, which only proposes structures (127 atoms): 539 s on 8 vCPUs (Intel Xeon).", "a stretch of the search for the lowest path, which is many r²SCAN relaxations and elastic bands, in our DFT code (127 atoms): 544 s on one H100.", "r²SCAN single points at the full cutoff, on the fine mesh with a search for lower electronic states, and on the coarse mesh, in our DFT code, 6 runs (127 to 128 atoms): 60 to 98 s each on one H100.", "single points in PBEsol, RPBE, optB86b-vdW, in our DFT code, 2 runs (127 to 128 atoms): 35 to 123 s each on one H100.", "a search for single sites' forms with the learned potential PET-OMat-S 1.0, which only proposes structures, 2 runs (127 to 128 atoms): 102 to 530 s each on 4 vCPUs (AMD EPYC).", "r²SCAN relaxations of one site, in our DFT code, 2 runs (127 to 128 atoms): 49 to 143 s each on 8 vCPUs (AMD EPYC, AMD EPYC 9755)."]}